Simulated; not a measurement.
{"formula": "La2NiIr3", "space_group": "R-3m", "property": "relaxed structure and formation energy", "method": {"name": "r²SCAN", "program": "dft", "known_error": "On alloys and other crystals with few anions or none in our tests, it missed measured formation enthalpies by 0.05 eV per atom and volumes by 1.5% on average. Its competing phases and elements may have used any of our builds. Put on one zero, their energies agreed within 0.13 meV per atom in nine of ten, but about one magnetic run in fifty ended in another state."}, "notes": ["A learned potential took the relaxation's first steps, and DFT finished it. No distortion of lower symmetry was looked for, except any that an order of spins or orbitals brings, so the crystal may be unstable against one.", "The values with spin–orbit coupling rest on a further run, with no atom moved. All the others leave it out.", "The hull is built from a list of measured and predicted phases of these elements, in the same method. Most of those were relaxed by a learned potential and then loosely by DFT, which in a few left the potential's cell as it was.", "In our tests the cohesive energies of 22 transition metals missed by 0.4 eV per atom on average, and a compound carries its elements' errors in proportion.", "The states at the Fermi level are averaged over about 0.1 eV.", "The formation energy is relative to double hcp La, ferromagnetic fcc Ni and fcc Ir.", "Our list of phases has no other structure of this formula, so none was compared."], "values": {"formation_energy_eV_per_atom": -0.683, "energy_above_hull_meV_per_atom": 0, "cohesive_energy_eV_per_atom": 6.33, "band_gap_eV": 0.0, "states_at_fermi_level_per_eV_per_atom": 0.57, "unenhanced_sommerfeld_coefficient_mJ_per_K2_per_mol_of_atoms": 1.34, "density_g_per_cm3": 13.81, "volume_Å3_per_atom": 18.31, "magnetic_order": "none", "formation_energy_with_spin_orbit_eV_per_atom": -0.677, "band_gap_with_spin_orbit_eV": 0.0, "states_at_fermi_level_with_spin_orbit_per_eV_per_atom": 0.6, "dimensions_of_bonding": 3, "is_polar": false, "nearest_neighbours_Å": {"Ni–Ir": 2.64, "La–Ir": 3.06}, "neighbours": {"La": "9 Ir (3 at 3.06 and 6 at 3.17 Å), 4 La (1 at 3.20 and 3 at 3.33 Å) and 3 Ni at 3.21 Å", "Ni": "6 Ir at 2.64 Å and 6 La at 3.21 Å [icosahedron]", "Ir": "2 Ni at 2.64 Å, 4 Ir at 2.74 Å and 6 La (2 at 3.06 and 4 at 3.17 Å) [icosahedron]"}, "lowest_mixture_of_other_formulas": [{"formula": "La3Ni2Ir4", "space_group": "P-1", "share_of_atoms": 0.75, "formation_energy_eV_per_atom": -0.643, "structure_is_by_analogy": true}, {"formula": "LaIr2", "space_group": "Fd-3m", "share_of_atoms": 0.25, "formation_energy_eV_per_atom": -0.781, "structure_is_from": "the Materials Project"}], "energy_above_that_mixture_meV_per_atom": -6}, "structure": {"cell": {"a": 5.482, "c": 12.662}, "sites": [["La", "6c", 0, 0, 0.3736], ["Ni", "3a", 0, 0, 0], ["Ir", "9d", 0.5, 0, 0.5]], "relaxed_in": "r²SCAN", "before_relaxation": {"source": "a guess, made by putting other elements into another crystal's structure, and relaxing or resizing it with learned potentials", "space_group": "R-3m", "cell": {"a": 5.469, "c": 12.719}, "sites": [["La", "6c", 0, 0, 0.3748], ["Ni", "3a", 0, 0, 0], ["Ir", "9d", 0.5, 0, 0.5]]}}, "notes_on_the_results": {"notes": ["The relaxed crystal is itself among the listed phases, one built by analogy with a form of Pr₂NiIr₃.", "No lower state came from starting with parallel or opposed spins."]}, "run_times": {"relaxation_and_ground_state": ["The learned potential PET-OMat, first guess at the structure, which DFT may not use (6 atoms): 9 s on 4 vCPUs (Intel Xeon).", "r²SCAN single point, 9 runs: from 6 s (6 atoms, 7×7×7 k-mesh, light settings) to 20 s (12 atoms, 200 k-points, spin-polarised, light settings) on 4 vCPUs (AMD EPYC), summing to 91 s.", "r²SCAN single point, 2 runs (12 atoms, spin-polarised, light settings): 16 s (216 k-points) and 17 s (200 k-points) on 16 vCPUs (AMD EPYC).", "r²SCAN relaxation (6 atoms, 7×7×7 k-mesh, 6 steps): 13 s on 4 vCPUs (AMD EPYC).", "r²SCAN single point with band energies (6 atoms, 500 k-points, bands at 247 k-points): 20 s on 4 vCPUs (AMD EPYC).", "r²SCAN single point with density of states (6 atoms, 243 k-points, 1,944-point k-mesh for the density of states): 14 s on 4 vCPUs (AMD EPYC).", "r²SCAN+SOC single point with density of states (6 atoms, 243 k-points, 1,944-point k-mesh for the density of states): 14 s on 16 vCPUs (AMD EPYC).", "Together these used 22 vCPU-minutes."]}}